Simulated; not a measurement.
{"formula": "RbTl2PuI6", "space_group": "R3", "property": "magnetic ground state among collinear orders", "method": {"name": "r²SCAN+U (U = 1 eV on Pu)", "program": "dft", "known_error": "Our tests don't give its error for the magnetic order of a compound of Np or Pu, and it can choose the wrong order, or give one to a crystal that really has none."}, "notes": ["The moments are spins alone, and a site's is that within a sphere whose radius is about 0.4 of its atom's shortest bond.", "The values with spin–orbit coupling rest on a further run, with no atom moved and the spins started along c. All the others leave it out. A small change in an actinide's spin doesn't show that the coupling matters little.", "The moments on plutonium are the spins alone, without the orbital moment, which opposes the spin and is usually as large or larger. The real moments on plutonium, and their order, may be quite different, or they may vanish. With five 5f electrons plutonium's real moment is about 1 μB at most, and with six it is zero, so a larger spin here doesn't mean a larger real moment."], "caution": "Some of these results are doubtful; see the notes after them.", "values": {"magnetic_order": "ferromagnetic", "kind_of_order_is_decided_in_this_method": false, "net_moment_μB_per_formula_unit": 5.0, "magnetisation_T": 0.12, "site_moments_μB": {"Pu": 4.93}, "with_spin_orbit": {"sizes_of_spin_moments_μB": {"Pu": 4.76}, "net_spin_moment_μB_per_formula_unit": 4.86}, "without_it_on_the_same_k_points": {"sizes_of_spin_moments_μB": {"Pu": 4.93}, "net_spin_moment_μB_per_formula_unit": 5.0}}, "structure": {"cell": {"a": 8.72, "c": 22.783}, "sites": [["Rb", "3a", 0, 0, 0], ["Tl", "3a", 0, 0, 0.1946], ["Tl", "3a", 0, 0, 0.7092], ["Pu", "3a", 0, 0, 0.5118], ["I", "9b", 0.052, 0.3542, 0.1031], ["I", "9b", 0.0593, 0.68, 0.2644]], "relaxed_in": "r²SCAN+U (U = 1 eV on Pu)", "starting_structure": "a calculated one from the Alexandria database"}, "ground_state": {"method": "r²SCAN+U", "program": "dft", "energy_above_hull_meV_per_atom": 22}, "notes_on_the_results": {"notes": ["The magnetic order is undecided, since the lowest states are too close to rank with confidence. One of them has opposed spins and no net moment, and the values are for another. The spins lie 8.7 Å or more apart and hardly couple, so they would be paramagnetic at all but the lowest temperatures.", "This is the lowest state found from eight collinear starts. With the full k-points, and relaxed only where that promised a gain, the best other state, in which the share of Pu–Pu pairs that are opposed is all at 8.72 Å and none at 9.11 Å, lies within 0.1 meV per Pu of it. The gap depends on the order: in r²SCAN+U and on the same k-points, another state, with opposed spins and no net moment, has a gap that is 0.06 eV wider.", "An order of the f orbitals shifts atoms by up to 0.03 Å, which is averaged out in the structure that is given.", "The electrons with a U may settle in several states, and this is the lowest that a search found in this cell. The orbitals with a U have less symmetry than the starting structure, and the atoms were free to follow. A run that starts from free atoms' orbitals, with high parallel spins, ends instead in another insulating state. That lies 4 meV per atom above the lowest state that a search of the orbitals finds, with both on a starting guess that a learned potential had relaxed and DFT hadn't."]}}